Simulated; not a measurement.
{"material": "amorphous Si₄₆C₂₅N₁₉H₁₀ at 2.580 g/cm³", "nominal_atomic_percent": {"C": 25.0, "H": 10.0, "N": 19.0, "Si": 46.0}, "how_its_cells_were_made": "Learned potentials (NEPs) cooled 6 melts of about 110 atoms (starting temperature 3700 to 4000 K) at 8.2 to 140 K/ps, at the stated density. Of several coolings of each, the amorphous one of lowest energy was annealed by the learned potential PET-MAD. The amorphous ones were 6 from the NEP fitted to PBEsol. VASP, in r²SCAN+rVV10 without spin, then relaxed each glass's atoms at 0 K. Springs hindered gas molecules from forming while it was hot. The density is an input. So fast a quench leaves far more dangling bonds than a real film has, and the composition may really crystallise or unmix.", "cells": 6, "density": {"method": "It's an input.", "g_per_cm3": 2.58}, "pressure": {"method": "The static pressure at that density, in r²SCAN+rVV10 by our DFT code.", "known_error": "It was within 1.5 GPa of VASP's in 19 films. It depends on the quench, and isn't a prediction of a deposited film's stress.", "gpa": -7.7}, "thermal_conductivity": {"method": "Calculated by the harmonic theory of Allen and Feldman, in r²SCAN+rVV10 without spin, by our plane-wave PAW DFT code. That relaxed each cell's atoms again at its volume, to 0.003 eV/Å, and found its force constants by perturbation theory, at 500 eV and the k-point (¼, ¼, ¼). They were interpolated to 4×4×4 wavevectors, with the long-ranged forces of the Born charges. Those forces are left out in cell 6, where the filled and empty levels at that k-point, which may be a defect's, lie within 0.5 eV, and the levels there are smeared by 0.05 eV. A mode's diffusivity sums its couplings to the others by the heat flux, and we gave that sum's delta function a Gaussian's standard deviation of 1.6 to 1.7 meV, which is four spacings of the lower half of the modes. The modes have Bose–Einstein statistics, and the structure is frozen at every temperature. Anharmonicity, the long free paths of sound waves, any electrons' heat and a film's interfaces are left out.", "known_error": "It failed its check, and can read far too low. For 17 films of silicon nitride, silicon and carbon at room temperature, it gave a median 0.7 of the measured value, and 0.4 to 1.0 for eight in ten. It told them apart no better than one constant does. Hydrogenated silicon came out at a third of the measured value, and a bulk diamond-like carbon at under a tenth. Three carbon films read 0.8 to 1.5 at room temperature, and 0.4 to 0.9 at 100 K.", "numerical_tests": "In tests on ten networks' cells, more k-points moved the value at 300 K by 1% or less, and the Born charges' forces by up to 3%. Twice the atoms raised silicon's by 11%. VASP's force constants, with our own sum, agreed within about 1% in one cell.", "cautions": ["Some of these results are doubtful; see the notes after them."], "at_300_k_w_per_m_k": 1.07, "its_standard_error_over_the_cells": 0.02, "by_cell_at_300_k_w_per_m_k": {"1": 1.05, "2": 1.13, "3": 1.08, "4": 1.12, "5": 1.05, "6": 1.01}, "thermal_diffusivity_at_300_k_mm2_per_s": 0.542, "by_temperature_w_per_m_k": {"100 K": 0.438, "150 K": 0.681, "200 K": 0.858, "250 K": 0.983, "300 K": 1.07, "400 K": 1.19, "500 K": 1.26, "600 K": 1.3}, "notes_on_the_results": {"cautions": ["In every cell, halving or doubling the Gaussian changes the value at 100 K by 16 to 22%."]}}, "minimum_thermal_conductivity": {"method": "Cahill and Pohl's formula, for comparison, with the speeds of sound from Voigt's averages of VASP's r²SCAN+rVV10 elastic constants. For those a learned potential proposed how the ions follow a strain.", "known_error": "For 17 films, the value at 300 K was a median 0.75 of the measured one, and 0.55 to 1.5 for eight in ten. It told them apart no better than one constant does.", "longitudinal_and_transverse_speeds_km_per_s": [9.12, 5.76], "at_300_k_w_per_m_k": 1.5, "at_high_temperature_w_per_m_k": 2.2}, "thermodynamics": {"method": "Our harmonic sums over the same r²SCAN+rVV10 modes of our DFT code, at constant volume.", "known_error": "They weren't checked against measurements. They leave out anharmonicity, expansion, the glass transition and the configurational entropy.", "heat_capacity_j_per_g_k": {"100 K": 0.18, "150 K": 0.352, "200 K": 0.513, "250 K": 0.653, "300 K": 0.767, "400 K": 0.933, "500 K": 1.04, "600 K": 1.11}, "vibrational_entropy_at_300_k_j_per_k_and_mole_of_atoms": 10.6, "zero_point_energy_mev_per_atom": 112.0}, "vibrations": {"method": "Our sums over the same harmonic r²SCAN+rVV10 modes and Allen–Feldman diffusivities of our DFT code, with the cells pooled. A participation ratio is 1 where all atoms share a mode's energy equally.", "known_error": "They weren't checked against measurements. In four cells of various glasses, VASP's wavenumbers agreed within about 5 cm⁻¹ (root mean square). So small a cell describes the lowest band poorly, and overstates a localised mode's participation ratio.", "columns": ["per cent of the modes", "their mean diffusivity in mm²/s", "per cent of the conductivity at 300 K", "their mean participation ratio at Γ", "per cent of the infrared intensity at Γ, by the Born charges of cells 1, 2, 3, 4 and 5"], "by_wavenumber_per_cm": {"0 to 200": [7.2, 1.377, 30.9, 0.34, 0.9], "200 to 400": [27.9, 0.621, 46.8, 0.41, 3.9], "400 to 600": [21.0, 0.346, 15.2, 0.36, 11.5], "600 to 800": [21.6, 0.163, 4.7, 0.22, 48.0], "800 to 1000": [16.4, 0.159, 2.3, 0.15, 27.4], "1000 to 1200": [2.5, 0.047, 0.1, 0.04, 3.4], "1200 to 1400": [0.1, 0.0, 0.0, 0.01, 0.0], "1400 to 1600": [0.1, 0.015, 0.0, 0.01, 0.6], "1600 to 1800": [0.1, 0.032, 0.0, 0.01, 1.0], "1800 to 2000": [0.1, 0.005, 0.0, 0.01, 0.3], "2000 to 2200": [1.3, 0.001, 0.0, 0.01, 1.7], "2200 to 2400": [1.5, 0.002, 0.0, 0.01, 0.9], "2400 to 2600": [0.1, 0.0, 0.0, 0.01, 0.0], "2800 to 3000": [0.1, 0.0, 0.0, 0.01, 0.0], "3000 to 3200": [0.2, 0.001, 0.0, 0.01, 0.4], "3400 to 3600": [0.1, 0.0, 0.0, 0.01, 0.0]}}, "dielectric_response": {"method": "Perturbation theory in r²SCAN+rVV10 by our DFT code, on a shifted 2×2×2 mesh, with the ions' part from the harmonic modes at Γ. One soft mode can dominate that part in a cell, so these are medians over cells 1, 2, 3, 4 and 5.", "known_error": "These weren't checked against measurements, and defect levels in a quenched cell's gap can inflate them. In 16 cells the electronic constant was a median 7% above that of a method in VASP, and the static one 11%.", "electronic_dielectric_constant": 6.57, "static_dielectric_constant": 12.1, "mean_born_charges_e": {"C": -2.52, "H": -0.53, "N": -2.82, "Si": 2.66}}, "run_times": ["r²SCAN+rVV10 relaxation, perturbation theory with a field and Allen–Feldman sums in our DFT code, 5 runs (109 to 111 atoms): 605 to 760 s each on 16 vCPUs (AMD EPYC).", "r²SCAN+rVV10 relaxation, perturbation theory and Allen–Feldman sums in our DFT code (110 atoms): 548 s on 16 vCPUs (AMD EPYC)."]}